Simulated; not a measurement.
{"formula": "C26H36B10O8", "space_group": "P-1", "property": "effective masses", "method": {"name": "r²SCAN+rVV10 without spin–orbit coupling or phonons, as the bare bands' conductivity masses, averaged over each edge's carriers at 300 K", "program": "The DFT code and BoltzTraP2 26.3.1", "known_error": "We have no test on crystals of molecules or on bands as narrow as its electrons', whose masses depend strongly on the functional, and whose real carriers often hop as small polarons."}, "notes": ["A carrier's mass is the harmonic mean over directions.", "The distance to the next band is the least at one k-point, among the states within 0.1 eV of the edge.", "A density-of-states mass gives the effective density of states at 300 K, and can lie under the conductivity mass where a band isn't parabolic.", "Values are capped at 50 mₑ. A heavier mass is only rough, and the interpolation's noise can make it far too light.", "Coordinates of k are in the reciprocal axes of the conventional cell.", "The remaining notes are on the crystal's structure and ground state.", "In a crystal of molecules, the gap in r²SCAN+rVV10 was typically 35 to 45% narrower than by G₀W₀ in our tests."], "values": {"electron_mass_mₑ": 6.3, "electron_masses_by_direction_mₑ": {"at 26° from a": 4.2, "at 16° from b": 6.1, "at 9° from [111]": 14}, "electron_density_of_states_mass_mₑ": 4.5, "effective_density_of_conduction_states_at_300_K_per_cm3": 2.4e+20, "conduction_bottom_at": "zone-boundary point k = (0, 0.5, 0)", "distance_to_the_next_conduction_band_eV": 0.09, "hole_mass_mₑ": 1.9, "hole_masses_by_direction_mₑ": {"at 12° from c": 0.71, "at 18° from a": 5.0, "normal to the ac plane": "over 50"}, "hole_density_of_states_mass_mₑ": 3.4, "effective_density_of_valence_states_at_300_K_per_cm3": 1.6e+20, "valence_top_at": "zone-boundary point k = (0.5, −0.5, 0.5)", "distance_to_the_next_valence_band_eV": 0.18}, "structure": {"cell": {"a": 6.887, "b": 10.429, "c": 10.804, "alpha": 111.12, "beta": 95.35, "gamma": 103.35}, "sites": [["C", "2i", 0.0561, 0.4896, 0.3599], ["C", "2i", 0.1191, 0.3474, 0.1306], ["C", "2i", 0.1205, 0.4792, 0.2281], ["C", "2i", 0.1712, 0.1967, 0.9069], ["C", "2i", 0.1841, 0.34, 0.0104], ["C", "2i", 0.1893, 0.6027, 0.2038], ["C", "2i", 0.2043, 0.0698, 0.6828], ["C", "2i", 0.2539, 0.4641, 0.9874], ["C", "2i", 0.2565, 0.5955, 0.0845], ["C", "2i", 0.3134, 0.1016, 0.5781], ["C", "2i", 0.3268, 0.7248, 0.0543], ["C", "2i", 0.3595, 0.0978, 0.2404], ["C", "2i", 0.37, 0.9718, 0.1205], ["H", "2i", 0.0517, 0.7502, 0.4408], ["H", "2i", 0.0416, 0.0174, 0.6434], ["H", "2i", 0.0665, 0.2486, 0.1452], ["H", "2i", 0.1752, 0.764, 0.7306], ["H", "2i", 0.1894, 0.7057, 0.2769], ["H", "2i", 0.2037, 0.0866, 0.2567], ["H", "2i", 0.2538, 0.1735, 0.5432], ["H", "2i", 0.2637, 0.3317, 0.3925], ["H", "2i", 0.2663, 0.0015, 0.7216], ["H", "2i", 0.2659, 0.9559, 0.0304], ["H", "2i", 0.3059, 0.5046, 0.7029], ["H", "2i", 0.2945, 0.0019, 0.4911], ["H", "2i", 0.304, 0.4599, 0.8945], ["H", "2i", 0.4029, 0.6452, 0.4931], ["H", "2i", 0.4114, 0.1943, 0.2204], ["H", "2i", 0.4576, 0.1108, 0.3322], ["H", "2i", 0.4757, 0.1512, 0.6192], ["H", "2i", 0.4768, 0.0179, 0.9007], ["B", "2i", 0.0293, 0.6488, 0.4689], ["B", "2i", 0.1072, 0.6574, 0.6324], ["B", "2i", 0.155, 0.3991, 0.4421], ["B", "2i", 0.1856, 0.5026, 0.6162], ["B", "2i", 0.2397, 0.5883, 0.504], ["O", "2i", 0.1149, 0.085, 0.9214], ["O", "2i", 0.2265, 0.2052, 0.7932], ["O", "2i", 0.3092, 0.8439, 0.1498], ["O", "2i", 0.3922, 0.7226, 0.9533]], "relaxed_in": "r²SCAN+rVV10", "starting_structure": "a measured one from the Crystallography Open Database"}, "ground_state": {"method": "r²SCAN+rVV10", "program": "dft", "energy_above_hull_meV_per_atom": 311, "magnetic_order": "none"}, "notes_on_the_results": {"notes": ["Holes, whose edge lies at the zone-boundary point k = (0.5, −0.5, 0.5): 0.71 mₑ at 12° from c, 5.03 at 18° from a and 140 normal to the ac plane, with a harmonic mean of 1.85. Their density-of-states mass, with all bands and valleys, is 3.38 mₑ. At the edge's own wavevector, the next band lies 0.33 eV lower. Among the states within 0.1 eV of the edge, that vertical distance falls to about 0.18 eV."]}, "run_times": {"this_property": ["r²SCAN+rVV10 single point with band energies, 5 runs (80 atoms, 16 k-points): from 58 s (bands at 267 k-points) to 3.4 min (bands at 320 k-points) on 16 vCPUs, summing to 9.1 min.", "BoltzTraP2, band interpolation and Boltzmann transport (80 atoms, 9 bands, 575 irreducible k-points): 6 s on 4 vCPUs (Intel Xeon).", "Together these used 2.4 vCPU-hours."]}}